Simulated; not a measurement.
{"formula": "PdPtAgB", "space_group": "R3m", "property": "optical response and colour of a metal", "method": {"name": "r²SCAN", "program": "dft", "known_error": "In our tests on 21 metals, its reflectance near 633 nm missed the measured one by 4 percentage points in the median, but by 19 to 28 in copper, TiN and AuAl₂, and in an earlier test by 38 in VN."}, "notes": ["The spectrum is that of independent particles, without local fields or spin–orbit coupling. The free electrons' damping isn't calculated, but taken as 0.1 eV. The transitions between bands are smeared by 0.1 eV, and their lifetimes, which would smooth peaks and dips, are left out.", "A reflectance is a flat surface's at normal incidence, and the colour is that of its mirror reflection in daylight. They and ε are means over polarisations. The film is free-standing and has that mean ε, and the sunlight is AM1.5G. The sphere is far smaller than the wavelength, and a value for a range is a mean over photon energy.", "r²SCAN puts the filled d bands of Ag too high, so any transitions from them begin too low, in a true metal by some tenths of an eV.", "The lowest plasmon is taken as the first energy at which ε₁ rises through zero with an ε₂ under 2, or under 5 if that zero is sharp. The strongest peak of energy loss can lie far higher. Over 8 eV ε₁ often grazes zero, so the plasmon can be many eV wide, and another zero could have counted. Its energy hasn't been tested against measurement."], "structure": {"cell": {"a": 3.138, "c": 20.183}, "sites": [["Pd", "3a", 0, 0, 0], ["Pt", "3a", 0, 0, 0.2209], ["Ag", "3a", 0, 0, 0.7756], ["B", "3a", 0, 0, 0.6059]], "relaxed_in": "r²SCAN", "starting_structure": "a calculated one from the Alexandria database"}, "values": {"unscreened_plasma_energy_of_free_electrons_eV": 5.13, "least_unscreened_plasma_energy_over_polarisations_eV": 4.65, "polarisation_of_plasmon_and_onset": "along c", "lowest_plasmon_eV": 21.41, "interband_onset_eV": null, "reflectance_percent": {"450 nm": 42, "550 nm": 53, "633 nm": 62, "650 nm": 63}, "permittivity_at_633_nm": {"ε1": -7.2, "ε2": 18}, "interband_ε2": {"0.5 eV": 31, "0.75 eV": 35, "1 eV": 20, "1.25 eV": 24, "1.5 eV": 22, "2 eV": 17, "3 eV": 11, "5 eV": 6.7}, "plasmonic_quality_−ε1/ε2_at_633_nm": 0.39, "colour_CIELAB": {"L*": 78, "a*": 4, "b*": 12, "C*": 12}, "sunlight_absorbed_by_an_opaque_piece_percent": 41, "daylight_through_a_10_nm_film_percent": 32, "width_of_hyperbolic_range_eV": 0.0, "absorption_of_a_small_sphere_in_water_um2_per_um3": {"400 to 700 nm": 22, "700 to 1350 nm": 5.2}, "mean_interband_ε2_from_800_to_2500_nm": 26}, "ground_state": {"method": "r²SCAN", "program": "dft", "energy_above_hull_meV_per_atom": 80, "magnetic_order": "none"}, "notes_on_the_results": {"notes": ["The free electrons' plasma energy is 5.13 eV (4.6 across c and 6.0 along c). The plasmon is given for light polarised along c, where the crystal conducts best. That polarisation's ε₁ first rises through zero at 2.57 eV, but with an ε₂ of 6.8 that is too damped to count as a plasmon. The lowest zero that is sharp, or has little loss, is the plasmon at 21.41 eV.", "Up to 8 eV, the mean ε₂ of the transitions between bands has a local peak of 34 at 0.6 eV. For light polarised along c, the ε₂ of the transitions between bands is already over 1 at 0.3 eV, the lowest energy that is looked at, so no onset is given. A clear window, in which it stays under 1 just above the plasmon, is looked for only where the plasmon lies under 5 eV.", "The absorption of a small sphere of it in water has no strong, clear peak between 0.5 and 5 eV, but rises to 53 μm² per μm³ by 5 eV. The sphere's plasmon needs ε₁ near −3.5 and a small ε₂.", "From 0.95 eV to 1.77 eV, ε₁ is negative for one polarisation and positive for another, and that is the widest of several such stretches. But to count as hyperbolic it has to be larger in size than ε₂ in both, and no such range is 0.05 eV wide. Within that stretch it comes nearest at 1.08 eV, where ε is 9.0 + 26i across c and −32 + 21i along c."]}, "run_times": {"this_property": ["r²SCAN single point with independent-particle optics (4 atoms, 1,323 k-points, 59 bands, k·p interpolation between the k-points): 46 s on 4 vCPUs (AMD EPYC)."]}}